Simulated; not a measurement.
{"formula": "FeAgAl2", "space_group": "P4/mmm", "property": "optical response and colour of a metal", "method": {"name": "r²SCAN", "program": "dft", "known_error": "In our tests on 21 metals, its reflectance near 633 nm missed the measured one by 4 percentage points in the median, but by 19 to 28 in copper, TiN and AuAl₂, and in an earlier test by 38 in VN."}, "notes": ["The spectrum is that of independent particles, without local fields or spin–orbit coupling. The free electrons' damping isn't calculated, but taken as 0.1 eV. The transitions between bands are smeared by 0.1 eV, and their lifetimes, which would smooth peaks and dips, are left out.", "A reflectance is a flat surface's at normal incidence, and the colour is that of its mirror reflection in daylight. They and ε are means over polarisations. The film is free-standing and has that mean ε, and the sunlight is AM1.5G. The sphere is far smaller than the wavelength, and a value for a range is a mean over photon energy. The dip is the lowest clear local minimum from 390 to 750 nm, and its place is only rough.", "r²SCAN puts the filled d bands of Ag too high, so any transitions from them begin too low, in a true metal by some tenths of an eV. These are the figures of the magnetic order that is given, and can change much with that order. The plasma energy and colour can be far off if the moments are false.", "The lowest plasmon is taken as the first energy at which ε₁ rises through zero with an ε₂ under 2, or under 5 if that zero is sharp. The strongest peak of energy loss can lie far higher. Over 8 eV ε₁ often grazes zero, so the plasmon can be many eV wide, and another zero could have counted. Its energy hasn't been tested against measurement.", "The remaining notes are on the crystal's structure and ground state.", "r²SCAN puts the magnetic metals Cr, Fe and Co too low in energy beside many of their compounds, so one that has been made can seem unstable, most of all where that element is among its competing phases.", "r²SCAN can give a metal moments that are too large, or that the real one lacks, and can choose the wrong order."], "values": {"unscreened_plasma_energy_of_free_electrons_eV": 4.87, "least_unscreened_plasma_energy_over_polarisations_eV": 3.54, "polarisation_of_plasmon_and_onset": "across c", "lowest_plasmon_eV": 17.12, "interband_onset_eV": null, "reflectance_percent": {"450 nm": 49, "550 nm": 43, "633 nm": 52, "650 nm": 54}, "permittivity_at_633_nm": {"ε1": -2.1, "ε2": 16}, "dip_in_reflectance": {"wavelength_nm": 550, "reflectance_percent": 43}, "interband_ε2": {"0.5 eV": 30, "0.75 eV": 14, "1 eV": 14, "1.25 eV": 18, "1.5 eV": 26, "2 eV": 14, "3 eV": 14, "5 eV": 12}, "plasmonic_quality_−ε1/ε2_at_633_nm": 0.13, "colour_CIELAB": {"L*": 73, "a*": 6, "b*": -3, "C*": 6}, "sunlight_absorbed_by_an_opaque_piece_percent": 45, "daylight_through_a_10_nm_film_percent": 30, "width_of_hyperbolic_range_eV": 0.0, "absorption_of_a_small_sphere_in_water_um2_per_um3": {"400 to 700 nm": 15, "700 to 1350 nm": 6.4}, "mean_interband_ε2_from_800_to_2500_nm": 18}, "structure": {"cell": {"a": 2.963, "c": 6.375}, "sites": [["Fe", "1a", 0, 0, 0], ["Ag", "1b", 0, 0, 0.5], ["Al", "2h", 0.5, 0.5, 0.211]], "relaxed_in": "r²SCAN", "starting_structure": "a calculated one from the Alexandria database"}, "ground_state": {"method": "r²SCAN", "program": "dft", "energy_above_hull_meV_per_atom": 41, "magnetic_order": "antiferromagnetic"}, "notes_on_the_results": {"notes": ["The free electrons' plasma energy is 4.87 eV (5.4 across c and 3.5 along c). The plasmon is given for light polarised across c, where the crystal conducts best. That polarisation's ε₁ first rises through zero at 1.37 eV, but with an ε₂ of 16 that is too damped to count as a plasmon. The lowest zero that is sharp, or has little loss, is the plasmon at 17.12 eV.", "Up to 8 eV, the mean ε₂ of the transitions between bands has a local peak of 28 at 1.6 eV. For light polarised across c, the ε₂ of the transitions between bands is already over 1 at 0.3 eV, the lowest energy that is looked at, so no onset is given. A clear window, in which it stays under 1 just above the plasmon, is looked for only where the plasmon lies under 5 eV.", "At 633 nm, depending on the polarisation, it reflects 50% across c and 56% along c, a contrast of 6 points.", "The absorption of a small sphere of it in water has no strong, clear peak between 0.5 and 5 eV, but rises to 44 μm² per μm³ by 5 eV. The sphere's plasmon needs ε₁ near −3.5 and a small ε₂.", "From 3.46 eV to 4.81 eV, ε₁ is negative for one polarisation and positive for another, and that is the widest of several such stretches. But to count as hyperbolic it has to be larger in size than ε₂ in both, and no such range is 0.05 eV wide. Within that stretch it comes nearest at 4.24 eV, where ε is 3.0 + 10i across c and −3.0 + 13i along c."]}, "run_times": {"this_property": ["r²SCAN single point with independent-particle optics (8 atoms, 810 k-points, 405-point k-mesh for the optics, 88 bands, k·p interpolation between the k-points, spin-polarised): 88 s on 4 vCPUs (AMD EPYC)."]}}